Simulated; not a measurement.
{"formula": "CaAlO(BO3)", "space_group": "Ccc2", "property": "point defect", "of": {"defect": "Al on B's site"}, "method": {"name": "HSE06 supercell at one k-point, with the atoms held where r²SCAN left them after a search in PBEsol, and corrected for its size", "program": "VASP 6.6.1, with our DFT code for the band gap and the permittivities, and pydefect 0.10.1 for the correction", "known_error": "This sort of defect wasn't checked systematically, but donors' levels deeper than 0.1 eV were 0.3 eV from measured ones on average, and anion vacancies' 0.5 eV; it binds localised holes less deeply than our study in r²SCAN, by up to 2 eV in the widest gaps."}, "notes": ["Charges from +2 to −2 were calculated, in a supercell of 84 atoms whose images lie 10.1 Å apart. There, at one mean-value k-point, away from Γ, VASP relaxed 17 defect structures with PBEsol, and then, with r²SCAN, the best at each charge that the defect held. A relaxation stops, often at its first step in the second functional, once it is predicted to gain under 4 meV more in the first or 8 meV in the second, and that gain is counted. One that runs out of steps may have up to 50 meV left. The size correction (after Kumagai and Oba) uses a static permittivity of 5.4 to 8.5 by axis.", "An electron that might trap itself beside it wasn't sought. This Al has no valence electron left to give once the defect's charge is 0, so at +2 the further holes are on the host's atoms. Only the nearest neighbours are listed, so longer bonds may be left out.", "The remaining notes are on the crystal's structure and ground state.", "The gap in r²SCAN is typically 20 to 30% too narrow, by our tests."], "caution": "Some of these results are doubtful; see the notes after them.", "values": {"host_band_gap_eV": 6.59, "stable_charges": [2, 1, 0, -1], "transition_levels": [{"charges": "+2/+1", "above_valence_band_eV": 0.57, "below_conduction_band_eV": 6.02}, {"charges": "+1/0", "above_valence_band_eV": 0.62, "below_conduction_band_eV": 5.96}, {"charges": "0/-1", "above_valence_band_eV": 6.37, "below_conduction_band_eV": 0.21}]}, "structure": {"cell": {"a": 8.259, "b": 15.232, "c": 5.751}, "sites": [["Ca", "8d", 0.1426, 0.093, 0], ["Al", "8d", 0.0136, 0.294, 0.2713], ["B", "8d", 0.2368, 0.39, 0.5342], ["O", "8d", 0.0316, 0.2332, 0.018], ["O", "8d", 0.131, 0.0579, 0.5632], ["O", "8d", 0.1511, 0.3671, 0.7316], ["O", "8d", 0.1881, 0.3611, 0.3169]], "relaxed_in": "r²SCAN", "starting_structure": "a measured one from the Crystallography Open Database"}, "ground_state": {"method": "r²SCAN", "program": "our DFT code", "energy_above_hull_meV_per_atom": 10, "magnetic_order": "none"}, "notes_on_the_results": {"notes": ["VASP then ran HSE06 on five of the defect's structures and on the perfect cell, with the atoms held. Those are the states that were stable in r²SCAN or might become so, and the hybrid hasn't tested any other charge. The valence-band top is the perfect cell's highest level, moved by r²SCAN's step from its k-point to the true top, and the gap of 6.6 eV is HSE06's by our DFT code.", "As the Fermi level rises through the gap, the defect's charge goes from +2 to +1, then 0, then −1. (+2/+1) lies 0.57 eV above the valence-band top and 6.02 eV below the conduction-band bottom. (+1/0) lies 0.62 eV above the valence-band top and 5.96 eV below the conduction-band bottom. (0/−1) lies 6.37 eV above the valence-band top and 0.21 eV below the conduction-band bottom.", "Counting from the valence-band top, the study from r²SCAN's energies, in the same gap, has (+1/0) at 1.51 eV; (0/−1) at 6.29 eV. That study's energy at a charge of +1 isn't plain r²SCAN's, whose self-interaction tends to spread a carrier. The trapped hole's energy is taken from its orbital, as calculated in the same structure without that carrier.", "At a charge of 0, it has 4 O at 1.70 to 1.92 Å, where B had 3 O at 1.38 Å, and lies 0.7 Å off the site. At a charge of −1, with one unpaired electron and 42% of the atoms' spin on one Al, it has 3 O at 1.74 Å, where B had 3 O at 1.38 Å, and lies 0.7 Å off the site. At a charge of +1, with one unpaired electron and 80% of the atoms' spin on two O, it has 4 O at 1.70 to 1.84 Å, where B had 3 O at 1.38 Å, and lies 0.8 Å off the site. At a charge of +2, it has 4 O at 1.67 to 1.80 Å, where B had 3 O at 1.38 Å, and lies 0.9 Å off the site, and one Al atom has moved 1.0 Å away from the defect's site, and two O have formed a bond of 1.57 Å.", "With self-interaction taken out, the study in r²SCAN traps a hole 1.51 eV from the valence-band top, at a charge of +1. Methods can differ by half an eV or more on such a carrier, even on one structure.", "The charge +1 is stable by only 0.03 eV, which is within this method's error, so it may not be stable at all. In the study in r²SCAN, the last hole at a charge of +2 is bound hardly more deeply, if at all, than one that traps itself in the perfect crystal, which gains 1.17 eV with its self-interaction avoided. So it may belong or pass to the host, and that charge may not be stable. HSE06 often makes so wide a gap too narrow, by a few tenths of an eV or, in the widest, by over 2 eV, so levels may lie further from one edge or both than is given, and one just inside the true gap may be missed."]}, "run_times": {"this_property": ["Our DFT code, r²SCAN single point (28 atoms, 24 k-points): 9 s on 4 vCPUs (AMD EPYC).", "Our DFT code, HSE06 single point (28 atoms, 24 k-points): 47 s on 16 vCPUs (AMD EPYC).", "Our DFT code, r²SCAN single point with band energies (28 atoms, 48 k-points, bands at 4 k-points): 24 s on 4 vCPUs (AMD EPYC).", "Our DFT code, r²SCAN DFPT Γ-point phonons, permittivity and Born charges with their ground state (28 atoms, 24 k-points, further k-points of its own for the field's response): 74 s on 16 vCPUs (AMD EPYC).", "pydefect, finite-size charge corrections, 27 runs: 2 to 6 s each on 4 vCPUs, summing to 69 s.", "Its runs, timed or not, include those on the perfect crystal, and the semilocal search for the defect's structures."]}}